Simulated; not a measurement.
{"formula": "Ti2NbSi2", "space_group": "P4/mbm", "property": "electric field gradients and quadrupole couplings", "method": {"name": "r²SCAN", "program": "dft", "known_error": "In our tests on 74 crystals, 83 quadrupole couplings of various elements lay typically 10% from the measured ones, and within 25% four times in five, though small ones can be far off."}, "notes": ["The gradients are for atoms at rest. Vzz is the tensor's principal value of largest size. A coupling is the size of eQVzz/h, for the isotope's tabulated quadrupole moment Q (Stone, IAEA, INDC(NDS)-0833, 2021)."], "caution": "Some of these results are doubtful; see the notes after them.", "structure": {"cell": {"a": 6.7, "c": 3.419}, "sites": [["Ti", "4g", 0.1731, 0.6731, 0], ["Nb", "2b", 0, 0, 0.5], ["Si", "4h", 0.3744, 0.8744, 0.5]], "relaxed_in": "r²SCAN", "starting_structure": "a calculated one from the Alexandria database"}, "values": {"sites": {"Ti": {"Vzz_1e21_V_per_m2": -1.54, "asymmetry": 0.1, "isotope": "49Ti", "quadrupole_coupling_size_MHz": 9.21, "highest_NQR_line_MHz": 1.97}, "Nb": {"Vzz_1e21_V_per_m2": 0.37, "asymmetry": 0.0, "Vzz_axis": "along c", "isotope": "93Nb", "quadrupole_coupling_size_MHz": 2.88, "highest_NQR_line_MHz": 0.48}, "Si": {"Vzz_1e21_V_per_m2": -2.29, "asymmetry": 0.06}}}, "ground_state": {"method": "r²SCAN", "program": "dft", "energy_above_hull_meV_per_atom": 21, "magnetic_order": "none"}, "notes_on_the_results": {"notes": ["At Nb, a coarser mesh of k-points changes the gradient by 6%.", "By Löwdin's projections, Nb's d orbitals hold 4.43 electrons, and dxy + dx²−y² − (dxz + dyz)/2 − dz² is 0.00, with z along the axis of Vzz. These counts move charge from anions to cations, so they compare only between sites with like neighbours, and to about 0.03 electron. A positive imbalance makes Vzz more positive, but uneven p orbitals, which aren't counted, often outweigh it.", "At Ti and Si, a coarser mesh of k-points may change the gradient by up to a quarter, or by 0.04 × 10²¹ V/m² where it is small."]}, "run_times": {"this_property": ["r²SCAN single point with electric field gradients (10 atoms, 2,448 k-points): 13 s on 16 vCPUs (AMD EPYC).", "r²SCAN single point with electric field gradients (10 atoms, 1,176 k-points): 21 s on 4 vCPUs (AMD EPYC).", "r²SCAN single point (10 atoms, 576 k-points): 15 s on 4 vCPUs (AMD EPYC).", "Together these used 5.9 vCPU-minutes."]}}